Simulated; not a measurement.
{"formula": "HfRh", "space_group": "Pm-3m", "property": "relaxed structure and ground state", "method": {"name": "r²SCAN+rVV10", "program": "dft", "spin_orbit_shift_from": {"band gap": "r²SCAN+rVV10+SOC", "formation energy": "r²SCAN+rVV10+SOC"}, "in_general": "The crystal is relaxed with density functional theory in a plane-wave PAW code, using r²SCAN+rVV10, with spin. That is r²SCAN, a meta-GGA functional, with the nonlocal rVV10 term for dispersion forces. DFT starts from a learned potential's guess (PET-MAD or PET-OMat) where that lies near the starting structure, and from the starting structure too where the guess goes far. A few collinear magnetic orders are tried wherever a moment survives, and the relaxation keeps the starting symmetry unless such an order lowers it. All this is at 0 K, for perfectly ordered crystals, without zero-point energy, spin–orbit coupling or a Hubbard U.", "caveats": ["In tests, the formation energies of hafnium's oxides and nitrides differed by up to 0.07 eV per atom between programs that used the same functional."]}, "structure": {"cell": {"a": 3.242}, "sites": [["Hf", "1a", 0, 0, 0], ["Rh", "1b", 0.5, 0.5, 0.5]], "relaxed_in": "r²SCAN+rVV10", "starting_structure": "a measured one from the Crystallography Open Database", "before_relaxation": {"space_group": "Pm-3m", "cell": {"a": 3.227}, "sites": [["Hf", "1a", 0, 0, 0], ["Rh", "1b", 0.5, 0.5, 0.5]]}}, "values": {"volume_Å3_per_atom": 17.04, "density_g_per_cm3": 13.71, "formation_energy_eV_per_atom": -0.875, "cohesive_energy_eV_per_atom": 7.13, "band_gap_eV": 0.0, "formation_energy_with_spin_orbit_eV_per_atom": -0.882, "band_gap_with_spin_orbit_eV": 0.0, "magnetic_order": "none"}, "measured": ["Measured at an unlisted temperature: a = 3.227 Å (Zeitschrift für Metallkunde 55, 704, 1964; COD 1522742). The relaxed volume is 1.4% larger."], "notes_on_the_results": {"notes": ["Relaxed HfRh: space group Pm-3m, 2 atoms in the primitive cell, 17.04 Å³ per atom, 13.71 g/cm³", "Neighbours: Hf has 8 Rh at 2.81 Å and 6 Hf at 3.24 Å. Rh has 8 Hf at 2.81 Å and 6 Rh at 3.24 Å.", "Formation energy: −0.875 eV per atom, from hcp Hf (space group P6_3/mmc) and fcc Rh (space group Fm-3m).", "Magnetism: no moments. No lower state came from starting with parallel or opposed spins.", "Band gap (r²SCAN+rVV10): none, so it is a metal. The density of states at the Fermi level, averaged over about 0.1 eV, is 0.86 per eV per atom.", "In r²SCAN+rVV10 it is a metal with spin–orbit coupling and without it. The coupling raises the density of states at the Fermi level by 0.02 per eV per atom, to 0.88.", "In r²SCAN+rVV10 the coupling lowers the formation energy by 0.007 eV per atom, to −0.882."]}, "run_times": {"this_calculation": ["r²SCAN+rVV10 single point, 9 runs: from 1 s (2 atoms, 1,458 k-points, light settings) to 15 s (4 atoms, 1,024 k-points, spin-polarised, light settings) on 4 vCPUs (AMD EPYC), summing to 54 s.", "r²SCAN+rVV10 relaxation, 2 runs (2 atoms): 8 s (2,916 k-points, 5 steps) and 11 s (6,912 k-points, 4 steps) on 4 vCPUs (AMD EPYC).", "r²SCAN+rVV10 single point with band energies (2 atoms, 1,372 k-points, bands at 204 k-points): 3 s on 4 vCPUs (AMD EPYC).", "r²SCAN+rVV10 single point with density of states (2 atoms, 4,000 k-points): 8 s on 4 vCPUs (Intel Xeon).", "r²SCAN+rVV10+SOC single point with density of states (2 atoms, 4,000 k-points): 20 s on 4 vCPUs (AMD EPYC).", "Together these used 6.9 vCPU-minutes."]}}